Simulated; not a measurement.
{"formula": "Sr3NbN3", "space_group": "P6_3/m", "property": "Bader charges", "method": {"name": "r²SCAN, with Bader's analysis of the density", "program": "our DFT code", "known_error": "In our tests on over 100 crystals, our DFT code's and VASP's mean charges of an element differed by 0.01 e in the median, and by about 0.3 e at most, in perchlorates, where our DFT code's match a calculation with all the electrons."}, "notes": ["A Bader charge is not an oxidation state: in a salt it's usually smaller, and in an alloy it also counts how the atoms share the space.", "Our own script averages the atoms' charges, and gives any maximum of the density on a bond between two like atoms of a non-metal or metalloid to those atoms."], "structure": {"cell": {"a": 7.908, "c": 5.47}, "sites": [["Sr", "6h", 0.3568, 0.1133, 0.25], ["Nb", "2c", "1/3", "2/3", 0.25], ["N", "6h", 0.1317, 0.7386, 0.25]], "relaxed_in": "r²SCAN", "starting_structure": "a calculated one from the Alexandria database"}, "values": {"mean_charges_e": {"Sr": 1.42, "Nb": 1.2, "N": -1.82}, "mean_basin_volumes_Å3": {"Sr": 20.1, "Nb": 22.1, "N": 21.9}}, "ground_state": {"method": "r²SCAN", "program": "our DFT code", "energy_above_hull_meV_per_atom": 80, "magnetic_order": "none"}, "notes_on_the_results": {"notes": ["The remaining notes are on the crystal's structure and ground state.", "At its size, the gap in r²SCAN is typically 20 to 40% too narrow, by our tests, and can be under half the real one."]}, "run_times": {"this_property": ["Our DFT code, r²SCAN single point with Bader charges (14 atoms, 175 k-points): 15 s on 4 vCPUs (AMD EPYC)."]}}